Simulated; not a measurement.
{"formula": "Ta2N", "space_group": "P-31m", "property": "lattice thermal conductivity", "of": {"temperature_K": 600}, "method": {"name": "the phonons' Boltzmann equation with three-phonon, four-phonon and isotope scattering but none by electrons, and wave-like tunnelling between branches, on forces from r²SCAN", "program": "The DFT code, phono3py 4.13 and FourPhonon 1.3, with our own scripts for the force constants", "known_error": "In our test on six metals, against the lattice's part in published calculations that have the electrons' scattering, three came within 15% and three were about 2 to 4 times too high, and four carbides and nitrides that we checked for their high values were 4 to 9 times too high."}, "notes": ["The conductivity is a mean over directions, for the perfect lattice as it is at 0 K, whether or not that survives to this temperature.", "The force constants were fitted to the forces in 100 randomly displaced supercells, without the long-range forces of Born charges, which need a gap.", "In r²SCAN the crystal has no gap, or one of under 0.1 eV. Heat that electrons carry, which is most of a good metal's, is left out, and so is their scattering of phonons. In our test, InAs, InSb and black phosphorus, whose calculated gaps are under 0.1 eV, came within 13% of their measured conductivities. Cu, TiC and θ-TaN came within 15% of the lattice's part in published calculations that have that scattering, but W was 4 times as high. Al was about 2 to 3.5 times as high as published even without it.", "The strongest bonds set the cubic forces' share, which says little of a loosely held atom.", "The carriers' medians are weighted by the heat that each mode carries, and that of the free path needn't be the product of the other two. These medians follow whichever modes still carry the heat, so more scattering can raise them.", "Branches are counted from the lowest at each wavevector.", "The phonons' mesh has 1,331 wavevectors, and a listed mode's share of the heat is that of all its equivalent wavevectors together. The modes nearest Γ also stand for the longer waves that the mesh misses, so their shares, and those of the lowest frequencies, depend on the mesh. The four-phonon rates are sampled at random, so the lifetime and share of a mode that is scattered mostly that way can be far off.", "Tunnelling between branches is in the conductivity, and is left out of the shares of the heat and of the medians. Tunnelling isn't calculated again for any figure in grains, with one isotope or without four-phonon scattering.", "The grains' walls are taken to scatter every phonon.", "The heat capacity and the diffusivity too are the vibrations' alone.", "The supercells' electrons are smeared by 0.2 eV, which weakens any anomaly that comes from the Fermi surface.", "Wavevectors q are in the reciprocal axes of the conventional cell.", "The values leave out spin–orbit coupling."], "caution": "Some of these results are doubtful; see the notes after them.", "values": {"conductivity_W_per_m_K": 16, "conductivity_by_axis_W_per_m_K": {"a": 18, "b": 18, "c": 13}, "isotopically_pure_conductivity_W_per_m_K": 16, "conductivity_in_100_nm_grains_W_per_m_K": 11, "lattice_thermal_diffusivity_mm2_per_s": 5.6, "isochoric_heat_capacity_MJ_per_m3_K": 2.94, "heat_carriers": {"median_free_path_nm": 38, "median_speed_km_per_s": 1.7, "median_lifetime_ps": 24, "percent_of_heat_capacity_that_carries_half_the_heat": 6.5}, "frequency_below_which_heat_is_carried_cm-1": {"50%": 103, "90%": 166}, "percent_of_heat_by_frequency_cm-1": {"0 to 40": 9, "40 to 60": 7, "60 to 80": 14, "80 to 100": 18, "100 to 120": 15, "120 to 140": 12, "140 to 160": 13, "160 to 180": 8, "over 180": 5}, "percent_of_heat_by_branch": {"1": 17, "2": 17, "3": 23, "4": 5, "5": 6, "6": 3, "7 to 27": 29}, "modes_that_carry_the_most_heat": [{"branch": 3, "at": "q = (1/11, 0, 1/11)", "equivalent_wavevectors": 12, "frequency_cm-1": 51, "speed_km_per_s": 5.4, "lifetime_ps": 24, "percent_of_heat": 2.0}, {"branch": 3, "at": "q = (1/11, 0, 0)", "equivalent_wavevectors": 6, "frequency_cm-1": 37, "speed_km_per_s": 5.5, "lifetime_ps": 36, "percent_of_heat": 1.9}, {"branch": 3, "at": "q = (0, 0, 1/11)", "equivalent_wavevectors": 2, "frequency_cm-1": 35, "speed_km_per_s": 5.6, "lifetime_ps": 89, "percent_of_heat": 1.6}, {"branch": 3, "at": "q = (1/11, 0, 2/11)", "equivalent_wavevectors": 12, "frequency_cm-1": 76, "speed_km_per_s": 4.7, "lifetime_ps": 27, "percent_of_heat": 1.4}, {"branch": 1, "at": "q = (1/11, 0, 1/11)", "equivalent_wavevectors": 12, "frequency_cm-1": 27, "speed_km_per_s": 3.0, "lifetime_ps": 45, "percent_of_heat": 1.2}, {"branch": 3, "at": "q = (2/11, 0, 1/11)", "equivalent_wavevectors": 12, "frequency_cm-1": 79, "speed_km_per_s": 4.7, "lifetime_ps": 22, "percent_of_heat": 1.1}, {"branch": 2, "at": "q = (1/11, 0, 1/11)", "equivalent_wavevectors": 12, "frequency_cm-1": 29, "speed_km_per_s": 3.3, "lifetime_ps": 29, "percent_of_heat": 0.9}, {"branch": 3, "at": "q = (2/11, 1/11, 0)", "equivalent_wavevectors": 12, "frequency_cm-1": 92, "speed_km_per_s": 4.3, "lifetime_ps": 22, "percent_of_heat": 0.9}], "heat_capacity_weighted_anharmonic_linewidth_percent_of_frequency": 0.43, "cubic_forces_at_classical_thermal_displacements_percent_of_harmonic": 17, "four_phonon_percent_of_heat_carrying_phonons_scattering": 16, "tunnelling_percent_of_conductivity": 1}, "structure": {"cell": {"a": 5.292, "c": 4.928}, "sites": [["Ta", "6k", 0.3333, 0, 0.2466], ["N", "1a", 0, 0, 0], ["N", "2d", "1/3", "2/3", 0.5]], "relaxed_in": "r²SCAN", "starting_structure": "a calculated one from the Materials Project"}, "ground_state": {"method": "r²SCAN", "program": "dft", "energy_above_hull_meV_per_atom": 0, "magnetic_order": "none"}, "notes_on_the_results": {"notes": ["Its phonons live so long that scattering by electrons, which is left out, may well dominate. So the conductivity may be several times too high, and fall too fast with temperature.", "The conductivity would be 23% higher without four-phonon scattering, and unchanged in the relaxation-time approximation.", "Our own correction for the longest sound waves, which phono3py's mesh samples poorly, gives 5% of the conductivity.", "A separate calculation of its harmonic spectrum, by frozen waves, found no imaginary mode at its own wavevectors."]}, "run_times": {"this_property": ["Drawing of randomly displaced supercells: 1 s on 4 vCPUs (Intel Xeon).", "r²SCAN single point, 104 runs: from 11 s (27 atoms, 60 k-points) to 1.7 min (45 atoms, 45 k-points) on 16 vCPUs, summing to 58 min.", "phono3py and FourPhonon, phonon Boltzmann transport with three-phonon scattering and randomly sampled four-phonon processes, after a fit of force constants to given forces (9 atoms, 1,331 three-phonon q-points): 4.8 min on 16 vCPUs (AMD EPYC).", "Together these used 17 vCPU-hours."]}}